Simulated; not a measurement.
{"formula": "Ti2SbSe6", "space_group": "C2/m", "property": "Mössbauer parameters", "of": {"nucleus": "121Sb"}, "method": {"name": "r²SCAN+rVV10", "program": "dft", "known_error": "In our tests its isomer shifts missed 16 measured ones by 0.5 mm/s on average, and its quadrupole couplings missed 83 measured ones of various elements, three of them Sb's, by 10% in the median."}, "notes": ["The parameters are for atoms at rest. Velocities are for the γ ray of 37.13 keV. The coupling is eQVzz, for the ground level's tabulated quadrupole moment Q of −543 mb (Stone, IAEA, INDC(NDS)-0833, 2021).", "The isomer shift is against InSb, from the density at the nucleus by a straight line that is fitted to the measured shifts of 16 sites. In our tests that line put InSb itself at +0.47 mm/s, and not at zero. How well it ranks similar crystals hasn't been tested.", "Spin–orbit coupling is left out, which can move the gradients at and beside Sb. In our tests it moved some heavy elements' by next to nothing, and Bi's in Bi₂Se₃ by over half."], "values": {"sites": {"Sb": {"isomer_shift_mm_per_s": -2.45, "quadrupole_coupling_mm_per_s": -1.86, "Vzz_1e21_V_per_m2": 4.23, "asymmetry": 0.33, "Vzz_axis": "at 61° to its shortest bond (to Se)"}}}, "structure": {"cell": {"a": 16.59, "b": 3.631, "c": 7.496, "beta": 104.73}, "sites": [["Ti", "4i", 0.326, 0, 0.6539], ["Sb", "2a", 0, 0, 0], ["Se", "4i", 0.1699, 0, 0.1014], ["Se", "4i", 0.17, 0, 0.5882], ["Se", "4i", 0.4891, 0, 0.7265]], "relaxed_in": "r²SCAN+rVV10", "starting_structure": "a calculated one from the Alexandria database"}, "ground_state": {"method": "r²SCAN+rVV10", "program": "dft", "energy_above_hull_meV_per_atom": 35, "magnetic_order": "none"}, "notes_on_the_results": {"notes": ["By Löwdin's projections, Sb's valence shell holds 1.67 s and 2.53 p electrons, of which the p orbital along the axis of Vzz holds 0.83 electrons, and the two across it 0.85 each on average. These counts move charge from anions to cations, so they compare only between sites with like neighbours, and to about 0.03 electron. In our tests an imbalance of under 0.2 electron followed the gradient poorly. In a few test crystals an s electron was worth about −19 mm/s of shift, and a p electron +1."]}, "run_times": {"this_property": ["r²SCAN+rVV10 single point with electric field gradients, 2 runs (9 atoms): 26 s (972 k-points) and 49 s (2,112 k-points) on 16 vCPUs (AMD EPYC).", "r²SCAN+rVV10 single point (9 atoms, 450 k-points): 23 s on 16 vCPUs (AMD EPYC).", "Together these used 26 vCPU-minutes."]}}